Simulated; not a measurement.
{"series": "The resistance of the Σ3 (55-7)/(-1-13)[1-10] asymmetric tilt boundary in cubic conductors", "what_changes": "the conductor, and with it any crystal structure and the boundary's lowest form, such as which element lies on its plane", "about": "These values are gathered from the members' own records, and the series may have further members that aren't given here. A pair of members is compared in the methods that have both. The methods disagree on it if two put it in opposite orders, each by more than any stated margin, and it's otherwise too close to tell if one is within that margin. Signs are counted likewise. A percentage is null where the mean size is within the margin. Agreement between methods doesn't show that they're right.", "quantities": [{"quantity": "the specific resistance at 300 K, in fΩ m²", "methods_and_checks": [{"for": ["Cu (fcc)", "Ag (fcc)", "Al (fcc)", "Rh (fcc)"], "about": "Landauer transmission from plane-wave DFT, in r²SCAN, PBEsol and LAK (the meta-GGA of Lebeda, Aschebrock and Kümmel), across one flat, ordered boundary that r²SCAN relaxed from potentials' proposals. The resistance leaves out the perfect crystals' ballistic one. This method missed its lab check. As a share of what measured polycrystals show for each boundary crossed, which is itself uncertain by up to twofold, the median resistance of clean coincidence boundaries was about 90% in Al, 20% in Cu and 20% in Ni. Against less certain measurements it was about 50% in Au and 80% in Mo. Aluminium's coherent twin resisted 9 times as much as in its one measurement, in each of two programs. Earlier studies by this method missed too, as real boundaries in bulk metals resisted more than the calculated ones."}, {"for": ["Au (fcc)", "Ir (fcc)"], "about": "Landauer transmission from plane-wave DFT, in r²SCAN, PBEsol, LAK (the meta-GGA of Lebeda, Aschebrock and Kümmel) and PBEsol+SOC (with spin–orbit coupling), across one flat, ordered boundary that r²SCAN relaxed from potentials' proposals. The resistance leaves out the perfect crystals' ballistic one. This method missed its lab check. As a share of what measured polycrystals show for each boundary crossed, which is itself uncertain by up to twofold, the median resistance of clean coincidence boundaries was about 90% in Al, 20% in Cu and 20% in Ni. Against less certain measurements it was about 50% in Au and 80% in Mo. Aluminium's coherent twin resisted 9 times as much as in its one measurement, in each of two programs. Earlier studies by this method missed too, as real boundaries in bulk metals resisted more than the calculated ones."}, {"for": ["Co (fcc)", "Ni (fcc)"], "about": "The resistance leaves out the perfect crystals' ballistic one. In a magnet each spin's resistance is found alone, and the two are combined in parallel. This method missed its lab check. As a share of what measured polycrystals show for each boundary crossed, which is itself uncertain by up to twofold, the median resistance of clean coincidence boundaries was about 90% in Al, 20% in Cu and 20% in Ni. Against less certain measurements it was about 50% in Au and 80% in Mo. Aluminium's coherent twin resisted 9 times as much as in its one measurement, in each of two programs. Earlier studies by this method missed too, as real boundaries in bulk metals resisted more than the calculated ones."}, {"for": ["Pd (fcc)"], "about": "The resistance leaves out the perfect crystals' ballistic one. This method missed its lab check. As a share of what measured polycrystals show for each boundary crossed, which is itself uncertain by up to twofold, the median resistance of clean coincidence boundaries was about 90% in Al, 20% in Cu and 20% in Ni. Against less certain measurements it was about 50% in Au and 80% in Mo. Aluminium's coherent twin resisted 9 times as much as in its one measurement, in each of two programs. Earlier studies by this method missed too, as real boundaries in bulk metals resisted more than the calculated ones."}, {"for": ["Pt (fcc)"], "about": "The resistance leaves out the perfect crystals' ballistic one. This method missed its lab check. As a share of what measured polycrystals show for each boundary crossed, which is itself uncertain by up to twofold, the median resistance of clean coincidence boundaries was about 90% in Al, 20% in Cu and 20% in Ni. Against less certain measurements it was about 50% in Au and 80% in Mo. Aluminium's coherent twin resisted 9 times as much as in its one measurement, in each of two programs. Earlier studies by this method missed too, as real boundaries in bulk metals resisted more than the calculated ones."}, {"for": ["TiN (rock salt)"], "about": "Landauer transmission from plane-wave DFT, in r²SCAN, PBEsol and LAK (the meta-GGA of Lebeda, Aschebrock and Kümmel), across one flat, ordered boundary that r²SCAN relaxed from potentials' proposals. The resistance leaves out the perfect crystals' ballistic one. We found no usable measurement of the resistance of a boundary or fault in such a compound. On elemental metals' clean boundaries this method missed its lab check, as in earlier studies, since real polycrystals resisted up to several times as much."}], "members": [{"member": "Cu (fcc)", "r²SCAN": 0.117, "PBEsol": 0.118, "LAK": 0.119}, {"member": "Ag (fcc)", "note": "The bicrystal in which it was searched was distorted even in its grains' middles, so thicker grains may have another form.", "r²SCAN": 0.0986, "PBEsol": 0.11, "LAK": 0.0954}, {"member": "Al (fcc)", "note": "A lower candidate was set aside, since its grains had distorted to their middles or its relaxation hadn't ended.", "r²SCAN": 0.267, "PBEsol": 0.24, "LAK": 0.274}, {"member": "Au (fcc)", "note": "A lower candidate was set aside, since its grains had distorted to their middles or its relaxation hadn't ended. The bicrystal in which it was searched was distorted even in its grains' middles, so thicker grains may have another form.", "r²SCAN": 0.243, "PBEsol": 0.259, "LAK": 0.225, "PBEsol+SOC": 0.285}, {"member": "Co (fcc)"}, {"member": "Ir (fcc)", "note": "In PBEsol+SOC: the program didn't reach its target for the k-points.", "r²SCAN": 0.508, "PBEsol": 0.499, "LAK": 0.527, "PBEsol+SOC": 0.531}, {"member": "Ni (fcc)"}, {"member": "Pd (fcc)"}, {"member": "Pt (fcc)"}, {"member": "Rh (fcc)", "r²SCAN": 0.353, "PBEsol": 0.362, "LAK": 0.339}, {"member": "TiN (rock salt)", "note": "In the transmission's longer slab r²SCAN leaves a force of 0.16 eV/Å on a relaxed atom.", "r²SCAN": 1.31, "PBEsol": 1.29, "LAK": 1.32}]}]}